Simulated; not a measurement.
{"series": "Ions by the loss of Cp from HfCpX, in the gas", "what_changes": "the ligand X", "about": "These values are gathered from the members' own records, and the series may have further members that aren't given here. A pair of members is compared in the methods that have both. The methods disagree on it if two put it in opposite orders, each by more than any stated margin, and it's otherwise too close to tell if one is within that margin. Signs are counted likewise. A percentage is null where the mean size is within the margin. Agreement between methods doesn't show that they're right.", "quantities": [{"quantity": "the threshold at 0 K of dissociative attachment, with the electron on what is lost, in eV", "methods_and_checks": ["A threshold is the least energy that an electron has to bring for the parts at rest, with no barrier or resonance calculated, and a negative one means that the step gives out energy. Single points in PySCF, in a triple-zeta basis with diffuse functions (quadruple zeta for CCSD(T)), on ωB97X-D3(BJ) structures, with a shared spin–orbit shift and, unless the value is vertical, zero-point energy. A member may never have been made. Each ion has the lowest form that any start reached. Other isomers weren't searched for, and may lie lower. Thresholds of attachment aren't checked against measurements."], "members": [{"member": "e⁻ + HfCp2 → HfCp + Cp⁻ (X = Cp)", "note": "The singlet of HfCp2 lies too close to its triplet to be sure of its spin. In the reference determinant of B2GP-PLYP-D3(BJ), HfCp is a mixture of spins (⟨S²⟩ is 1.14, against 0.75 for a pure doublet), which makes B2GP-PLYP-D3(BJ) less sure.", "ωB97M-V": 2.73, "PBE0-D3(BJ)": 2.91, "r²SCAN-D4": 2.96, "B2GP-PLYP-D3(BJ)": 2.94}, {"member": "e⁻ + HfCpH → HfH + Cp⁻ (X = H)", "note": "The methods disagree on the spin of HfCpH: the triplet is lower in r²SCAN-D4, by up to 0.05 eV. The relaxed HfCpH is taken as the singlet in every method. In ωB97M-V, HfCpH is a mixture of spins (⟨S²⟩ is 0.52, against 0.00 for a pure singlet), and no energy is corrected for that. Its own record has more doubts.", "ωB97M-V": 2.76, "PBE0-D3(BJ)": 2.89, "r²SCAN-D4": 2.86, "B2GP-PLYP-D3(BJ)": 2.86, "CCSD(T)": 2.69}, {"member": "e⁻ + HfCpMe → HfMe + Cp⁻ (X = Me)", "note": "In ωB97M-V, HfCpMe is a mixture of spins (⟨S²⟩ is 0.41, against 0.00 for a pure singlet), and no energy is corrected for that.", "ωB97M-V": 2.58, "PBE0-D3(BJ)": 2.65, "r²SCAN-D4": 2.67, "B2GP-PLYP-D3(BJ)": 2.63, "CCSD(T)": 2.53}, {"member": "e⁻ + HfCpF → HfF + Cp⁻ (X = F)", "note": "In ωB97M-V, HfCpF is a mixture of spins (⟨S²⟩ is 0.41, against 0.00 for a pure singlet), and no energy is corrected for that.", "ωB97M-V": 2.48, "PBE0-D3(BJ)": 2.61, "r²SCAN-D4": 2.69, "B2GP-PLYP-D3(BJ)": 2.56, "CCSD(T)": 2.41}, {"member": "e⁻ + HfCpCl → HfCl + Cp⁻ (X = Cl)", "note": "The methods disagree on the spin of HfCpCl: the triplet is lower in r²SCAN-D4, by up to 0.03 eV. The relaxed HfCpCl is taken as the singlet in every method. In ωB97M-V, HfCpCl is a mixture of spins (⟨S²⟩ is 0.45, against 0.00 for a pure singlet), and no energy is corrected for that. Its own record has more doubts.", "ωB97M-V": 2.85, "PBE0-D3(BJ)": 2.96, "r²SCAN-D4": 3.03, "B2GP-PLYP-D3(BJ)": 2.92, "CCSD(T)": 2.76}, {"member": "e⁻ + HfCpBr → HfBr + Cp⁻ (X = Br)", "note": "The methods disagree on the spin of HfCpBr: the triplet is lower in r²SCAN-D4, by up to 0.04 eV. The relaxed HfCpBr is taken as the singlet in every method. In ωB97M-V, HfCpBr is a mixture of spins (⟨S²⟩ is 0.48, against 0.00 for a pure singlet), and no energy is corrected for that. Its own record has more doubts.", "ωB97M-V": 2.9, "PBE0-D3(BJ)": 3.02, "r²SCAN-D4": 3.08, "B2GP-PLYP-D3(BJ)": 2.96, "CCSD(T)": 2.83}, {"member": "e⁻ + HfCp(NH2) → Hf(NH2) + Cp⁻ (X = NH2, amido)", "note": "In ωB97M-V, HfCp(NH2) is a mixture of spins (⟨S²⟩ is 0.29, against 0.00 for a pure singlet), and no energy is corrected for that.", "ωB97M-V": 2.54, "PBE0-D3(BJ)": 2.58, "r²SCAN-D4": 2.63, "B2GP-PLYP-D3(BJ)": 2.58, "CCSD(T)": 2.48}, {"member": "e⁻ + HfCp(NMe2) → Hf(NMe2) + Cp⁻ (X = NMe2, dimethylamido)", "note": "In ωB97M-V, HfCp(NMe2) is a mixture of spins (⟨S²⟩ is 0.33, against 0.00 for a pure singlet), and no energy is corrected for that.", "ωB97M-V": 2.4, "PBE0-D3(BJ)": 2.43, "r²SCAN-D4": 2.48, "B2GP-PLYP-D3(BJ)": 2.42, "CCSD(T)": 2.36}, {"member": "e⁻ + HfCp(OH) → Hf(OH) + Cp⁻ (X = OH, hydroxo)", "note": "In ωB97M-V, HfCp(OH) is a mixture of spins (⟨S²⟩ is 0.31, against 0.00 for a pure singlet), and no energy is corrected for that.", "ωB97M-V": 2.53, "PBE0-D3(BJ)": 2.59, "r²SCAN-D4": 2.65, "B2GP-PLYP-D3(BJ)": 2.59, "CCSD(T)": 2.46}, {"member": "e⁻ + HfCp(OMe) → Hf(OMe) + Cp⁻ (X = OMe, methoxo)", "note": "In ωB97M-V, HfCp(OMe) is a mixture of spins (⟨S²⟩ is 0.26, against 0.00 for a pure singlet), and no energy is corrected for that.", "ωB97M-V": 2.53, "PBE0-D3(BJ)": 2.56, "r²SCAN-D4": 2.6, "B2GP-PLYP-D3(BJ)": 2.56, "CCSD(T)": 2.47}], "agreement": {"margin": 0.05, "all methods": {"on_each_member's_sign": {"agree": 10, "disagree": 0}, "on_each_pair's_order": {"agree": 30, "disagree": 2, "too_close_to_tell": 13}}, "PBE0-D3(BJ) against ωB97M-V": {"on_each_member's_sign": {"agree": 10, "disagree": 0}, "on_each_pair's_order": {"agree": 32, "disagree": 0, "too_close_to_tell": 13}, "mean_difference": 0.09, "mean_absolute_difference_as_percent_of_the_mean_size": 3.4, "mean_absolute_difference_in_changes_between_members_as_percent_of_their_mean_size": 30.6}, "r²SCAN-D4 against ωB97M-V": {"on_each_member's_sign": {"agree": 10, "disagree": 0}, "on_each_pair's_order": {"agree": 33, "disagree": 1, "too_close_to_tell": 11}, "mean_difference": 0.135, "mean_absolute_difference_as_percent_of_the_mean_size": 5.1, "mean_absolute_difference_in_changes_between_members_as_percent_of_their_mean_size": 34.8}, "B2GP-PLYP-D3(BJ) against ωB97M-V": {"on_each_member's_sign": {"agree": 10, "disagree": 0}, "on_each_pair's_order": {"agree": 32, "disagree": 0, "too_close_to_tell": 13}, "mean_difference": 0.072, "mean_absolute_difference_as_percent_of_the_mean_size": 2.7, "mean_absolute_difference_in_changes_between_members_as_percent_of_their_mean_size": 27.7}, "CCSD(T) against ωB97M-V": {"on_each_member's_sign": {"agree": 9, "disagree": 0}, "on_each_pair's_order": {"agree": 26, "disagree": 0, "too_close_to_tell": 10}, "mean_difference": -0.0644, "mean_absolute_difference_as_percent_of_the_mean_size": 2.5, "mean_absolute_difference_in_changes_between_members_as_percent_of_their_mean_size": 8.0}}}, {"quantity": "the threshold at 0 K of dissociative ionisation, in eV", "methods_and_checks": ["A threshold is the least energy that an electron has to bring for the parts at rest, with no barrier or resonance calculated, and a negative one means that the step gives out energy. Single points in PySCF, in a triple-zeta basis with diffuse functions (quadruple zeta for CCSD(T)), on ωB97X-D3(BJ) structures, with a shared spin–orbit shift and, unless the value is vertical, zero-point energy. A member may never have been made. Each ion has the lowest form that any start reached. Other isomers weren't searched for, and may lie lower. The check that follows covers only the members that are marked as within it. On 16 measured thresholds of dissociative ionisation (of halomethanes, three hydrides and three carbonyls), ωB97M-V is off by a mean of 0.25 eV (2.1%), which passes the limit of 3% that was set beforehand, as do its trends."], "members": [{"member": "e⁻ + HfCp2 → HfCp⁺ + Cp + 2 e⁻ (X = Cp)", "note": "The methods disagree on the spin of HfCp⁺: the triplet is lower in PBE0-D3(BJ) and r²SCAN-D4, by up to 0.08 eV. The relaxed HfCp⁺ is taken as the singlet in every method. The singlet of HfCp2 lies too close to its triplet to be sure of its spin. Its own record has more doubts.", "ωB97M-V": 10.48, "PBE0-D3(BJ)": 10.55, "r²SCAN-D4": 10.55, "B2GP-PLYP-D3(BJ)": 10.71}, {"member": "e⁻ + HfCpH → HfH⁺ + Cp + 2 e⁻ (X = H)", "note": "The methods disagree on the spin of HfCpH: the triplet is lower in r²SCAN-D4, by up to 0.05 eV. The relaxed HfCpH is taken as the singlet in every method. In ωB97M-V, HfCpH is a mixture of spins (⟨S²⟩ is 0.52, against 0.00 for a pure singlet), and no energy is corrected for that. Its own record has more doubts.", "ωB97M-V": 11.31, "PBE0-D3(BJ)": 11.37, "r²SCAN-D4": 11.33, "B2GP-PLYP-D3(BJ)": 11.44, "CCSD(T)": 11.36}, {"member": "e⁻ + HfCpMe → HfMe⁺ + Cp + 2 e⁻ (X = Me)", "note": "In ωB97M-V, HfCpMe is a mixture of spins (⟨S²⟩ is 0.41, against 0.00 for a pure singlet), and no energy is corrected for that. In ωB97M-V, HfMe⁺ is a mixture of spins (⟨S²⟩ is 0.33, against 0.00 for a pure singlet), and no energy is corrected for that.", "ωB97M-V": 10.74, "PBE0-D3(BJ)": 10.72, "r²SCAN-D4": 10.67, "B2GP-PLYP-D3(BJ)": 10.84, "CCSD(T)": 10.82}, {"member": "e⁻ + HfCpF → HfF⁺ + Cp + 2 e⁻ (X = F)", "note": "In ωB97M-V, HfCpF is a mixture of spins (⟨S²⟩ is 0.41, against 0.00 for a pure singlet), and no energy is corrected for that. In ωB97M-V, HfF⁺ is a mixture of spins (⟨S²⟩ is 0.38, against 0.00 for a pure singlet), and no energy is corrected for that.", "ωB97M-V": 11.41, "PBE0-D3(BJ)": 11.46, "r²SCAN-D4": 11.4, "B2GP-PLYP-D3(BJ)": 11.55, "CCSD(T)": 11.44}, {"member": "e⁻ + HfCpCl → HfCl⁺ + Cp + 2 e⁻ (X = Cl)", "note": "The methods disagree on the spin of HfCpCl: the triplet is lower in r²SCAN-D4, by up to 0.03 eV. The relaxed HfCpCl is taken as the singlet in every method. In ωB97M-V, HfCpCl is a mixture of spins (⟨S²⟩ is 0.45, against 0.00 for a pure singlet), and no energy is corrected for that. Its own record has more doubts.", "ωB97M-V": 11.61, "PBE0-D3(BJ)": 11.62, "r²SCAN-D4": 11.55, "B2GP-PLYP-D3(BJ)": 11.73, "CCSD(T)": 11.65}, {"member": "e⁻ + HfCpBr → HfBr⁺ + Cp + 2 e⁻ (X = Br)", "note": "The methods disagree on the spin of HfCpBr: the triplet is lower in r²SCAN-D4, by up to 0.04 eV. The relaxed HfCpBr is taken as the singlet in every method. In ωB97M-V, HfCpBr is a mixture of spins (⟨S²⟩ is 0.48, against 0.00 for a pure singlet), and no energy is corrected for that. Its own record has more doubts.", "ωB97M-V": 11.61, "PBE0-D3(BJ)": 11.59, "r²SCAN-D4": 11.52, "B2GP-PLYP-D3(BJ)": 11.68, "CCSD(T)": 11.65}, {"member": "e⁻ + HfCp(NH2) → Hf(NH2)⁺ + Cp + 2 e⁻ (X = NH2, amido)", "note": "In ωB97M-V, HfCp(NH2) is a mixture of spins (⟨S²⟩ is 0.29, against 0.00 for a pure singlet), and no energy is corrected for that. In ωB97M-V, Hf(NH2)⁺ is a mixture of spins (⟨S²⟩ is 0.18, against 0.00 for a pure singlet), and no energy is corrected for that.", "ωB97M-V": 10.57, "PBE0-D3(BJ)": 10.57, "r²SCAN-D4": 10.53, "B2GP-PLYP-D3(BJ)": 10.69, "CCSD(T)": 10.61}, {"member": "e⁻ + HfCp(NMe2) → Hf(NMe2)⁺ + Cp + 2 e⁻ (X = NMe2, dimethylamido)", "note": "In ωB97M-V, HfCp(NMe2) is a mixture of spins (⟨S²⟩ is 0.33, against 0.00 for a pure singlet), and no energy is corrected for that. In the reference determinant of CCSD(T), Hf(NMe2)⁺ is a mixture of spins (⟨S²⟩ is 0.42, against 0.00 for a pure singlet), which makes CCSD(T) less sure.", "ωB97M-V": 10.08, "PBE0-D3(BJ)": 10.06, "r²SCAN-D4": 10.05, "B2GP-PLYP-D3(BJ)": 10.05, "CCSD(T)": 10.1}, {"member": "e⁻ + HfCp(OH) → Hf(OH)⁺ + Cp + 2 e⁻ (X = OH, hydroxo)", "note": "In ωB97M-V, HfCp(OH) is a mixture of spins (⟨S²⟩ is 0.31, against 0.00 for a pure singlet), and no energy is corrected for that. In ωB97M-V, Hf(OH)⁺ is a mixture of spins (⟨S²⟩ is 0.22, against 0.00 for a pure singlet), and no energy is corrected for that.", "ωB97M-V": 10.73, "PBE0-D3(BJ)": 10.75, "r²SCAN-D4": 10.72, "B2GP-PLYP-D3(BJ)": 10.86, "CCSD(T)": 10.77}, {"member": "e⁻ + HfCp(OMe) → Hf(OMe)⁺ + Cp + 2 e⁻ (X = OMe, methoxo)", "note": "In ωB97M-V, HfCp(OMe) is a mixture of spins (⟨S²⟩ is 0.26, against 0.00 for a pure singlet), and no energy is corrected for that. In the reference determinant of CCSD(T), Hf(OMe)⁺ is a mixture of spins (⟨S²⟩ is 0.44, against 0.00 for a pure singlet), which makes CCSD(T) less sure.", "ωB97M-V": 10.42, "PBE0-D3(BJ)": 10.43, "r²SCAN-D4": 10.39, "B2GP-PLYP-D3(BJ)": 10.43, "CCSD(T)": 10.43}], "agreement": {"margin": 0.05, "all methods": {"on_each_member's_sign": {"agree": 10, "disagree": 0}, "on_each_pair's_order": {"agree": 42, "disagree": 0, "too_close_to_tell": 3}}, "PBE0-D3(BJ) against ωB97M-V": {"on_each_member's_sign": {"agree": 10, "disagree": 0}, "on_each_pair's_order": {"agree": 42, "disagree": 0, "too_close_to_tell": 3}, "mean_difference": 0.016, "mean_absolute_difference_as_percent_of_the_mean_size": 0.3, "mean_absolute_difference_in_changes_between_members_as_percent_of_their_mean_size": 6.1}, "r²SCAN-D4 against ωB97M-V": {"on_each_member's_sign": {"agree": 10, "disagree": 0}, "on_each_pair's_order": {"agree": 42, "disagree": 0, "too_close_to_tell": 3}, "mean_difference": -0.025, "mean_absolute_difference_as_percent_of_the_mean_size": 0.4, "mean_absolute_difference_in_changes_between_members_as_percent_of_their_mean_size": 8.3}, "B2GP-PLYP-D3(BJ) against ωB97M-V": {"on_each_member's_sign": {"agree": 10, "disagree": 0}, "on_each_pair's_order": {"agree": 42, "disagree": 0, "too_close_to_tell": 3}, "mean_difference": 0.102, "mean_absolute_difference_as_percent_of_the_mean_size": 1.0, "mean_absolute_difference_in_changes_between_members_as_percent_of_their_mean_size": 12.6}, "CCSD(T) against ωB97M-V": {"on_each_member's_sign": {"agree": 9, "disagree": 0}, "on_each_pair's_order": {"agree": 34, "disagree": 0, "too_close_to_tell": 2}, "mean_difference": 0.0389, "mean_absolute_difference_as_percent_of_the_mean_size": 0.4, "mean_absolute_difference_in_changes_between_members_as_percent_of_their_mean_size": 3.3}}}, {"quantity": "the threshold at 0 K of dissociative attachment, with the electron on what remains, in eV", "methods_and_checks": ["A threshold is the least energy that an electron has to bring for the parts at rest, with no barrier or resonance calculated, and a negative one means that the step gives out energy. Single points in PySCF, in a triple-zeta basis with diffuse functions (quadruple zeta for CCSD(T)), on ωB97X-D3(BJ) structures, with a shared spin–orbit shift and, unless the value is vertical, zero-point energy. A member may never have been made. Each ion has the lowest form that any start reached. Other isomers weren't searched for, and may lie lower. Thresholds of attachment aren't checked against measurements."], "members": [{"member": "e⁻ + HfCp2 → HfCp⁻ + Cp (X = Cp)", "note": "The singlet of HfCp2 lies too close to its triplet to be sure of its spin. In the reference determinant of B2GP-PLYP-D3(BJ), HfCp⁻ is a mixture of spins (⟨S²⟩ is 2.36, against 2.00 for a pure triplet), which makes B2GP-PLYP-D3(BJ) less sure.", "ωB97M-V": 4.28, "PBE0-D3(BJ)": 4.15, "r²SCAN-D4": 4.12, "B2GP-PLYP-D3(BJ)": 4.48}, {"member": "e⁻ + HfCpH → HfH⁻ + Cp (X = H)", "note": "The methods disagree on the spin of HfCpH: the triplet is lower in r²SCAN-D4, by up to 0.05 eV. The relaxed HfCpH is taken as the singlet in every method. In ωB97M-V, HfCpH is a mixture of spins (⟨S²⟩ is 0.52, against 0.00 for a pure singlet), and no energy is corrected for that. Its own record has more doubts.", "ωB97M-V": 4.32, "PBE0-D3(BJ)": 4.17, "r²SCAN-D4": 4.04, "B2GP-PLYP-D3(BJ)": 4.46, "CCSD(T)": 4.2}, {"member": "e⁻ + HfCpMe → HfMe⁻ + Cp (X = Me)", "note": "In ωB97M-V, HfCpMe is a mixture of spins (⟨S²⟩ is 0.41, against 0.00 for a pure singlet), and no energy is corrected for that.", "ωB97M-V": 4.39, "PBE0-D3(BJ)": 4.17, "r²SCAN-D4": 4.07, "B2GP-PLYP-D3(BJ)": 4.44, "CCSD(T)": 4.23}, {"member": "e⁻ + HfCpF → HfF⁻ + Cp (X = F)", "note": "In ωB97M-V, HfCpF is a mixture of spins (⟨S²⟩ is 0.41, against 0.00 for a pure singlet), and no energy is corrected for that.", "ωB97M-V": 4.28, "PBE0-D3(BJ)": 4.13, "r²SCAN-D4": 4.09, "B2GP-PLYP-D3(BJ)": 4.36, "CCSD(T)": 4.11}, {"member": "e⁻ + HfCpCl → HfCl⁻ + Cp (X = Cl)", "note": "The methods disagree on the spin of HfCpCl: the triplet is lower in r²SCAN-D4, by up to 0.03 eV. The relaxed HfCpCl is taken as the singlet in every method. In ωB97M-V, HfCpCl is a mixture of spins (⟨S²⟩ is 0.45, against 0.00 for a pure singlet), and no energy is corrected for that.", "ωB97M-V": 4.3, "PBE0-D3(BJ)": 4.19, "r²SCAN-D4": 4.12, "B2GP-PLYP-D3(BJ)": 4.4, "CCSD(T)": 4.2}, {"member": "e⁻ + HfCpBr → HfBr⁻ + Cp (X = Br)", "note": "The methods disagree on the spin of HfCpBr: the triplet is lower in r²SCAN-D4, by up to 0.04 eV. The relaxed HfCpBr is taken as the singlet in every method. In ωB97M-V, HfCpBr is a mixture of spins (⟨S²⟩ is 0.48, against 0.00 for a pure singlet), and no energy is corrected for that.", "ωB97M-V": 4.13, "PBE0-D3(BJ)": 4.04, "r²SCAN-D4": 3.98, "B2GP-PLYP-D3(BJ)": 4.22, "CCSD(T)": 4.05}, {"member": "e⁻ + HfCp(OH) → Hf(OH)⁻ + Cp (X = OH, hydroxo)", "note": "In ωB97M-V, HfCp(OH) is a mixture of spins (⟨S²⟩ is 0.31, against 0.00 for a pure singlet), and no energy is corrected for that. In ωB97M-V, Hf(OH)⁻ slid away from the electronic state that it started in.", "ωB97M-V": 4.47, "PBE0-D3(BJ)": 4.24, "r²SCAN-D4": 4.15, "B2GP-PLYP-D3(BJ)": 4.54, "CCSD(T)": 4.32}], "agreement": {"margin": 0.05, "all methods": {"on_each_member's_sign": {"agree": 7, "disagree": 0}, "on_each_pair's_order": {"agree": 9, "disagree": 1, "too_close_to_tell": 11}}, "PBE0-D3(BJ) against ωB97M-V": {"on_each_member's_sign": {"agree": 7, "disagree": 0}, "on_each_pair's_order": {"agree": 10, "disagree": 0, "too_close_to_tell": 11}, "mean_difference": -0.154, "mean_absolute_difference_as_percent_of_the_mean_size": 3.6, "mean_absolute_difference_in_changes_between_members_as_percent_of_their_mean_size": 51.6}, "r²SCAN-D4 against ωB97M-V": {"on_each_member's_sign": {"agree": 7, "disagree": 0}, "on_each_pair's_order": {"agree": 9, "disagree": 0, "too_close_to_tell": 12}, "mean_difference": -0.229, "mean_absolute_difference_as_percent_of_the_mean_size": 5.3, "mean_absolute_difference_in_changes_between_members_as_percent_of_their_mean_size": 72.7}, "B2GP-PLYP-D3(BJ) against ωB97M-V": {"on_each_member's_sign": {"agree": 7, "disagree": 0}, "on_each_pair's_order": {"agree": 12, "disagree": 0, "too_close_to_tell": 9}, "mean_difference": 0.104, "mean_absolute_difference_as_percent_of_the_mean_size": 2.4, "mean_absolute_difference_in_changes_between_members_as_percent_of_their_mean_size": 47.7}, "CCSD(T) against ωB97M-V": {"on_each_member's_sign": {"agree": 6, "disagree": 0}, "on_each_pair's_order": {"agree": 10, "disagree": 0, "too_close_to_tell": 5}, "mean_difference": -0.13, "mean_absolute_difference_as_percent_of_the_mean_size": 3.0, "mean_absolute_difference_in_changes_between_members_as_percent_of_their_mean_size": 32.2}}}]}